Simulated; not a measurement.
{"formula": "Ca2Ir3ZnSi4", "space_group": "P-4m2", "property": "Mössbauer parameters", "of": {"nucleus": "193Ir"}, "method": {"name": "r²SCAN", "program": "dft", "known_error": "These runs use's own PAW data, which differ from the ground state's."}, "notes": ["Spin–orbit coupling is left out, which can move the gradients at and beside Ir. In our tests it moved some heavy elements' by next to nothing, and Bi's in Bi₂Se₃ by over half."], "values": {"sites": {"Ir1": {"isomer_shift_mm_per_s": 0.42, "quadrupole_splitting_mm_per_s": -1.68, "Vzz_1e21_V_per_m2": -10.9, "asymmetry": 0, "Vzz_axis": "along c"}, "Ir2": {"isomer_shift_mm_per_s": 1.51, "quadrupole_splitting_mm_per_s": -1.87, "Vzz_1e21_V_per_m2": -11.7, "asymmetry": 0.45, "Vzz_axis": "along c (towards a neighbouring Si)"}}, "mean_isomer_shift_mm_per_s": 1.15}, "structure": {"cell": {"a": 4.076, "c": 10.175}, "sites": [["Ca", "2g", 0, 0.5, 0.2528], ["Ir", "1a", 0, 0, 0], ["Ir", "2g", 0, 0.5, 0.6262], ["Zn", "1b", 0.5, 0.5, 0], ["Si", "1c", 0.5, 0.5, 0.5], ["Si", "1d", 0, 0, 0.5], ["Si", "2g", 0, 0.5, 0.8631]], "relaxed_in": "r²SCAN", "starting_structure": "a calculated one from the Alexandria database"}, "ground_state": {"method": "r²SCAN", "program": "dft", "energy_above_hull_meV_per_atom": 94, "magnetic_order": "none"}, "notes_on_the_results": {"notes": ["The parameters are for atoms at rest. Velocities are for the γ ray of 73 keV. The splitting has the sign of eQVzz, for the ground level's tabulated quadrupole moment Q of +751 mb (Stone, IAEA, INDC(NDS)-0833, 2021). A site's number counts its element's sites in the structure's order.", "By Löwdin's projections in the DFT code, Ir1's d orbitals hold 8.20 electrons, and dxy + dx²−y² − (dxz + dyz)/2 − dz² is −0.07, with z along the axis of Vzz; Ir2's d orbitals hold 8.19 electrons, and dxy + dx²−y² − (dxz + dyz)/2 − dz² is +0.02, with z along the axis of Vzz. These counts move charge from anions to cations, so they compare only between sites with like neighbours, and to about 0.03 electron. A positive imbalance makes Vzz more positive, but uneven p orbitals, which aren't counted, often outweigh it.", "The isomer shift is against Ir metal, from the density at the nucleus by a straight line that is fitted to the measured shifts of 7 sites. So few sites make the known error itself unsure, and five of them are complex ions, which we calculated in salts of our own choice."]}, "run_times": {"this_property": ["r²SCAN single point with electric field gradients (10 atoms, 2,312 k-points): 61 s on 4 vCPUs (Intel Xeon).", "r²SCAN single point with electric field gradients on a coarser k-mesh as a check (10 atoms, 1,152 k-points): 1.7 min on 4 vCPUs (Intel Xeon).", "r²SCAN single point (10 atoms, 576 k-points): 34 s on 4 vCPUs (AMD EPYC).", "Together these used 13 vCPU-minutes."]}}